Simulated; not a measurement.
{"series": "Ions by the loss of CO from MnMe(CO)ₙ, in the gas", "what_changes": "the number of CO ligands, n", "about": "These values are gathered from the members' own records, and the series may have further members that aren't given here. A pair of members is compared in the methods that have both. The methods disagree on it if two put it in opposite orders, each by more than any stated margin, and it's otherwise too close to tell if one is within that margin. Signs are counted likewise. A percentage is null where the mean size is within the margin. Agreement between methods doesn't show that they're right.", "quantities": [{"quantity": "the threshold at 0 K of dissociative ionisation, in eV", "methods_and_checks": ["A threshold is the least energy that an electron has to bring for the parts at rest, with no barrier or resonance calculated, and a negative one means that the step gives out energy. Single points in PySCF, in a triple-zeta basis with diffuse functions (quadruple zeta for CCSD(T)), on ωB97X-D3(BJ) structures, with a shared spin–orbit shift and, unless the value is vertical, zero-point energy. A member may never have been made. Each ion has the lowest form that any start reached. Other isomers weren't searched for, and may lie lower. The check that follows covers only the members that are marked as within it. On 16 measured thresholds of dissociative ionisation (of halomethanes, three hydrides and three carbonyls), ωB97M-V is off by a mean of 0.25 eV (2.1%), which passes the limit of 3% that was set beforehand, as do its trends."], "members": [{"member": "e⁻ + MnMe(CO) → MnMe⁺ + CO + 2 e⁻", "note": "In the reference determinant of CCSD(T), MnMe(CO) is a mixture of spins (⟨S²⟩ is 6.70, against 6.00 for a pure quintet), which makes CCSD(T) and B2GP-PLYP-D3(BJ) less sure. MnMe(CO) keeps 1 imaginary mode, of up to 76i cm⁻¹, which pushing the atoms that way didn't remove.", "ωB97M-V": 7.33, "PBE0-D3(BJ)": 7.48, "r²SCAN-D4": 7.73, "B2GP-PLYP-D3(BJ)": 7.07, "CCSD(T)": 7.19}, {"member": "e⁻ + MnMe(CO)2 → MnMe(CO)⁺ + CO + 2 e⁻", "note": "In the reference determinant of B2GP-PLYP-D3(BJ), MnMe(CO)2 is a mixture of spins (⟨S²⟩ is 6.60, against 6.00 for a pure quintet), which makes B2GP-PLYP-D3(BJ) less sure.", "ωB97M-V": 7.02, "PBE0-D3(BJ)": 7.28, "r²SCAN-D4": 7.64, "B2GP-PLYP-D3(BJ)": 6.77, "CCSD(T)": 6.88}, {"member": "e⁻ + MnMe(CO)3 → MnMe(CO)2⁺ + CO + 2 e⁻", "note": "The methods disagree on the spin of MnMe(CO)3: the triplet is lower in PBE0-D3(BJ), by up to 0.04 eV. The relaxed MnMe(CO)3 is taken as the singlet in every method. ωB97M-V is 0.54 eV from CCSD(T) for this value, so the main value is unsure. Its own record has more doubts.", "ωB97M-V": 6.96, "PBE0-D3(BJ)": 7.4, "r²SCAN-D4": 8.64, "B2GP-PLYP-D3(BJ)": 8.06, "CCSD(T)": 7.5}, {"member": "e⁻ + MnMe(CO)4 → MnMe(CO)3⁺ + CO + 2 e⁻", "note": "The methods disagree on the spin of MnMe(CO)3⁺: the quartet is lower in r²SCAN-D4, by up to 0.16 eV. The relaxed MnMe(CO)3⁺ is taken as the sextet in every method. ωB97M-V lies 0.64 eV outside the other functionals' range for this value, so the main value is unsure. In smaller compounds of transition metals where it did so, CCSD(T) usually lay towards the others.", "ωB97M-V": 7.62, "PBE0-D3(BJ)": 8.26, "r²SCAN-D4": 9.54, "B2GP-PLYP-D3(BJ)": 9.19}], "agreement": {"margin": 0.05, "all methods": {"on_each_member's_sign": {"agree": 4, "disagree": 0}, "on_each_pair's_order": {"agree": 4, "disagree": 2}}, "PBE0-D3(BJ) against ωB97M-V": {"on_each_member's_sign": {"agree": 4, "disagree": 0}, "on_each_pair's_order": {"agree": 5, "disagree": 1}, "mean_difference": 0.373, "mean_absolute_difference_as_percent_of_the_mean_size": 5.2, "mean_absolute_difference_in_changes_between_members_as_percent_of_their_mean_size": 72.1}, "r²SCAN-D4 against ωB97M-V": {"on_each_member's_sign": {"agree": 4, "disagree": 0}, "on_each_pair's_order": {"agree": 4, "disagree": 2}, "mean_difference": 1.16, "mean_absolute_difference_as_percent_of_the_mean_size": 16.0, "mean_absolute_difference_in_changes_between_members_as_percent_of_their_mean_size": 245.4}, "B2GP-PLYP-D3(BJ) against ωB97M-V": {"on_each_member's_sign": {"agree": 4, "disagree": 0}, "on_each_pair's_order": {"agree": 4, "disagree": 2}, "mean_difference": 0.54, "mean_absolute_difference_as_percent_of_the_mean_size": 11.0, "mean_absolute_difference_in_changes_between_members_as_percent_of_their_mean_size": 298.7}, "CCSD(T) against ωB97M-V": {"on_each_member's_sign": {"agree": 3, "disagree": 0}, "on_each_pair's_order": {"agree": 1, "disagree": 2}, "mean_difference": 0.0867, "mean_absolute_difference_as_percent_of_the_mean_size": 3.8, "mean_absolute_difference_in_changes_between_members_as_percent_of_their_mean_size": 183.8}}}, {"quantity": "the threshold at 0 K of dissociative attachment, with the electron on what remains, in eV", "methods_and_checks": ["A threshold is the least energy that an electron has to bring for the parts at rest, with no barrier or resonance calculated, and a negative one means that the step gives out energy. Single points in PySCF, in a triple-zeta basis with diffuse functions (quadruple zeta for CCSD(T)), on ωB97X-D3(BJ) structures, with a shared spin–orbit shift and, unless the value is vertical, zero-point energy. A member may never have been made. Each ion has the lowest form that any start reached. Other isomers weren't searched for, and may lie lower. Thresholds of attachment aren't checked against measurements."], "members": [{"member": "e⁻ + MnMe(CO) → MnMe⁻ + CO", "note": "In the reference determinant of CCSD(T), MnMe(CO) is a mixture of spins (⟨S²⟩ is 6.70, against 6.00 for a pure quintet), which makes CCSD(T) and B2GP-PLYP-D3(BJ) less sure. MnMe(CO) keeps 1 imaginary mode, of up to 76i cm⁻¹, which pushing the atoms that way didn't remove.", "ωB97M-V": -0.25, "PBE0-D3(BJ)": 0.18, "r²SCAN-D4": 0.42, "B2GP-PLYP-D3(BJ)": -0.32, "CCSD(T)": -0.36}, {"member": "e⁻ + MnMe(CO)2 → MnMe(CO)⁻ + CO", "note": "In the reference determinant of B2GP-PLYP-D3(BJ), MnMe(CO)2 is a mixture of spins (⟨S²⟩ is 6.60, against 6.00 for a pure quintet), which makes B2GP-PLYP-D3(BJ) less sure. In ωB97M-V, MnMe(CO)⁻ is a mixture of spins (⟨S²⟩ is 4.63, against 3.75 for a pure quartet), and no energy is corrected for that.", "ωB97M-V": -0.23, "PBE0-D3(BJ)": 0.09, "r²SCAN-D4": 0.18, "B2GP-PLYP-D3(BJ)": 0.01, "CCSD(T)": -0.17}, {"member": "e⁻ + MnMe(CO)3 → MnMe(CO)2⁻ + CO", "note": "The methods disagree on the spin of MnMe(CO)3: the triplet is lower in PBE0-D3(BJ), by up to 0.04 eV. The relaxed MnMe(CO)3 is taken as the singlet in every method. ωB97M-V is 0.54 eV from CCSD(T) for this value, so the main value is unsure. Its own record has more doubts.", "ωB97M-V": -0.62, "PBE0-D3(BJ)": -0.6, "r²SCAN-D4": 0.05, "B2GP-PLYP-D3(BJ)": 0.76, "CCSD(T)": -0.09}, {"member": "e⁻ + MnMe(CO)4 → MnMe(CO)3⁻ + CO", "note": "The double hybrid lies 1.27 eV outside the other functionals' range for this value. Either side may be wrong, as where one determinant describes a species badly. In the reference determinant of B2GP-PLYP-D3(BJ), MnMe(CO)3⁻ is a mixture of spins (⟨S²⟩ is 1.86, against 0.75 for a pure doublet), which makes B2GP-PLYP-D3(BJ) less sure.", "ωB97M-V": -0.27, "PBE0-D3(BJ)": -0.33, "r²SCAN-D4": -0.38, "B2GP-PLYP-D3(BJ)": 1.0}], "agreement": {"margin": 0.05, "all methods": {"on_each_member's_sign": {"agree": 0, "disagree": 4}, "on_each_pair's_order": {"agree": 0, "disagree": 6}}, "PBE0-D3(BJ) against ωB97M-V": {"on_each_member's_sign": {"agree": 2, "disagree": 2}, "on_each_pair's_order": {"agree": 3, "disagree": 0, "too_close_to_tell": 3}, "mean_difference": 0.177, "mean_absolute_difference_as_percent_of_the_mean_size": 60.6, "mean_absolute_difference_in_changes_between_members_as_percent_of_their_mean_size": 148.7}, "r²SCAN-D4 against ωB97M-V": {"on_each_member's_sign": {"agree": 1, "disagree": 2, "too_close_to_tell": 1}, "on_each_pair's_order": {"agree": 2, "disagree": 1, "too_close_to_tell": 3}, "mean_difference": 0.41, "mean_absolute_difference_as_percent_of_the_mean_size": 135.8, "mean_absolute_difference_in_changes_between_members_as_percent_of_their_mean_size": 218.5}, "B2GP-PLYP-D3(BJ) against ωB97M-V": {"on_each_member's_sign": {"agree": 1, "disagree": 2, "too_close_to_tell": 1}, "on_each_pair's_order": {"agree": 1, "disagree": 2, "too_close_to_tell": 3}, "mean_difference": 0.705, "mean_absolute_difference_as_percent_of_the_mean_size": 216.1, "mean_absolute_difference_in_changes_between_members_as_percent_of_their_mean_size": 452.1}, "CCSD(T) against ωB97M-V": {"on_each_member's_sign": {"agree": 3, "disagree": 0}, "on_each_pair's_order": {"agree": 0, "disagree": 2, "too_close_to_tell": 1}, "mean_difference": 0.16, "mean_absolute_difference_as_percent_of_the_mean_size": 63.6, "mean_absolute_difference_in_changes_between_members_as_percent_of_their_mean_size": 164.1}}}]}